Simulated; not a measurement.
{"material": "amorphous As₅₁Se₄₉", "family": "chalcogenide glasses", "design": {"Ge": 0, "As": 51, "Sb": 0, "Si": 0, "Ga": 0, "chalcogens": {"Se": 100}}, "nominal_atomic_percent": {"As": 51, "Se": 49.0}, "method": "A learned potential (a NEP fitted to r²SCAN-D3) cooled 16 melts of about 400 atoms from 1400 K at 0.5 K/ps in LAMMPS. The melts were cooled under 0.1 GPa, which was then released. The densities and neighbours are the potential's, at 300 K, over the 16 that stayed amorphous. The mean coordination counts an atom's neighbours, which lie within 1.18 times the sum of the covalent radii. The neighbours are counted in the same way. The rest are means over small cells, which the potential quenched faster. r²SCAN-D3 in the DFT code relaxed the atoms without spin, in a cell whose volume the potential had set, and HSE06 was run on the result. A gap lies between a cell's highest filled and lowest empty levels at Γ. The gap without tail states leaves about four orbitals per hundred atoms out of each band. The formation energy is from the elements' crystals, with no correction. The quench is many orders of magnitude faster than any real melt's, and the glass has no hydrogen or pores, so a deposited film may be denser or lighter. This composition may crystallise or unmix when it is really melted. In tests r²SCAN-D3 lowered the potential's resting cells by 20 to 75 meV/atom, so the potential's structures are approximate.", "check_against_measurements": {"summary": "This method's density was compared with 44 bulk chalcogenide glasses. It was 5% low on average and 12% low at worst, and a change between any two was off by 4.4% (root mean square). Between like glasses of one series it did no better than keeping the volume of an atom constant. The error follows the composition, for a reason that is unchecked. Ge–As–Se glasses with at most 25% Ge and at least 60% Se were 6 to 10% too light and GeS₂ 12%, while selenides with 33 to 40% Ge were within 2%, glasses with Ga within about 3%, and tellurides 0 to 5% too light. The number density is the same quantity over the known mean mass, so it has the same errors. No deposited film was compared, and nor was any gap, formation energy or coordination number.", "properties": {"density": {"bar": "met", "least_change_taken_as_resolved": "13%"}, "number density": {"bar": "met", "least_change_taken_as_resolved": "13%"}}}, "density_g_per_cm3": {"mean": 4.287, "standard_error": 0.009}, "atoms_per_nm3": {"mean": 33.569, "standard_error": 0.072}, "mean_coordination": {"mean": 2.518, "standard_error": 0.002}, "formation_energy_ev_per_atom": {"mean": -0.009, "standard_error": 0.004}, "r2scan_gap_ev": {"mean": 1.021, "standard_error": 0.066}, "r2scan_gap_without_tail_states_ev": {"mean": 1.614, "standard_error": 0.024}, "hse06_gap_ev": {"mean": 1.423, "standard_error": 0.082}, "hse06_gap_without_tail_states_ev": {"mean": 2.086, "standard_error": 0.022}, "each_glass_density_g_per_cm3": [4.21, 4.323, 4.297, 4.368, 4.325, 4.279, 4.305, 4.274, 4.253, 4.312, 4.303, 4.256, 4.281, 4.259, 4.259, 4.287], "neighbours": {"As": {"As": {"number": 1.089, "distance_angstrom": 2.52}, "Se": {"number": 1.918, "distance_angstrom": 2.428}}, "Se": {"As": {"number": 1.996, "distance_angstrom": 2.428}, "Se": {"number": 0.013, "distance_angstrom": 2.364}}}, "small_cells": {"asked": 6, "relaxed": 6, "with_hse06": 6, "whose_relaxation_ended_early": 0, "with_crystalline_order": 0}, "run_times": ["a learned potential's quench at 0.5 K/ps in LAMMPS, 4 melts to a run, 4 runs (400 atoms): 5,828 to 5,893 s each on 4 vCPUs (AMD EPYC).", "a learned potential's quench of 6 small cells in LAMMPS (79 atoms): 249 s on 4 vCPUs (Intel Xeon).", "r²SCAN-D3 relaxation, 6 runs (79 to 82 atoms): 217 to 417 s each on 16 vCPUs (AMD EPYC, Intel Xeon).", "r²SCAN-D3 single point, 6 runs (79 to 82 atoms): 10 to 22 s each on 16 vCPUs (AMD EPYC, Intel Xeon).", "HSE06 single point, 6 runs (79 to 82 atoms): 28 to 63 s each on 16 vCPUs (AMD EPYC, Intel Xeon)."]}